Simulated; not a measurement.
{"formula": "V2NiPt5", "space_group": "Pbam", "property": "electric field gradients and quadrupole couplings", "method": {"name": "r²SCAN", "program": "our DFT code", "known_error": "These runs use our DFT code's usual PAW data, as the ground state did."}, "notes": ["The gradients are for atoms at rest. Vzz is the tensor's principal value of largest size. A coupling is the size of eQVzz/h, for the isotope's tabulated quadrupole moment Q (Stone, IAEA, INDC(NDS)-0833, 2021). A site's number counts its element's sites in the structure's order.", "Spin–orbit coupling is left out, which can move the gradients at and beside Pt. In our tests it moved some heavy elements' by next to nothing, and Bi's in Bi₂Se₃ by over half.", "The gradients are those of the magnetic state, whose order, uneven filling of the orbitals or slight distortion can give a site a gradient or an asymmetry that the structure's symmetry forbids. Where it makes a site's atoms differ, the largest is given. An NQR line leaves out the hyperfine field of that order, which would split it.", "The remaining notes are on the crystal's structure and ground state.", "r²SCAN can give a metal moments that are too large, or that the real one lacks, and can choose the wrong order."], "caution": "Some of these results are doubtful; see the notes after them.", "values": {"sites": {"V": {"Vzz_1e21_V_per_m2": -1.09, "asymmetry": 0.22, "isotope": "51V", "quadrupole_coupling_size_MHz": 1.37, "highest_NQR_line_MHz": 0.293}, "Ni": {"Vzz_1e21_V_per_m2": -1.41, "asymmetry": 0.57, "isotope": "61Ni", "quadrupole_coupling_size_MHz": 5.51, "highest_NQR_line_MHz": 2.9}, "Pt1": {"Vzz_1e21_V_per_m2": 7.8, "asymmetry": 0.53, "Vzz_axis": "at 46° to its shortest bond (to V)"}, "Pt2": {"Vzz_1e21_V_per_m2": 5.89, "asymmetry": 0.9, "Vzz_axis": "at 43° to its shortest bond (to V)"}, "Pt3": {"Vzz_1e21_V_per_m2": -5.38, "asymmetry": 0.3, "Vzz_axis": "at 54° to its shortest bond (to Ni)"}}}, "structure": {"cell": {"a": 5.439, "b": 10.853, "c": 3.866}, "sites": [["V", "4g", 0.2439, 0.3749, 0], ["Ni", "2b", 0, 0, 0.5], ["Pt", "2d", 0, 0.5, 0.5], ["Pt", "4g", 0.2337, 0.1178, 0], ["Pt", "4h", 0.0126, 0.7538, 0.5]], "relaxed_in": "r²SCAN", "starting_structure": "a calculated one from the Alexandria database"}, "ground_state": {"method": "r²SCAN", "program": "our DFT code", "energy_above_hull_meV_per_atom": 26, "magnetic_order": "ferrimagnetic"}, "notes_on_the_results": {"notes": ["By Löwdin's projections in our DFT code, Pt1's d orbitals hold 8.97 electrons, and dxy + dx²−y² − (dxz + dyz)/2 − dz² is −0.05, with z along the axis of Vzz; Pt2's d orbitals hold 8.96 electrons, and dxy + dx²−y² − (dxz + dyz)/2 − dz² is −0.04, with z along the axis of Vzz; Pt3's d orbitals hold 8.96 electrons, and dxy + dx²−y² − (dxz + dyz)/2 − dz² is +0.03, with z along the axis of Vzz. These counts move charge from anions to cations, so they compare only between sites with like neighbours, and to about 0.03 electron. A positive imbalance makes Vzz more positive, but uneven p orbitals, which aren't counted, often outweigh it.", "The gradient at Pt1, Pt2 and Pt3 is what is left of large parts that cancel.", "The gradient at Ni is less sure than the known error says. In our repeats of gradients over 0.3 × 10²¹ V/m² that passed our other checks, our DFT code's and VASP's sizes differed by over a quarter at 17 of 48 sites of Ni, against 4% of the sites of most other elements.", "At V and Ni, a coarser mesh of k-points may change the gradient by up to a quarter, or by 0.04 × 10²¹ V/m² where it is small.", "We haven't compared a gradient at Pt1, Pt2 and Pt3 with measurement, so the known error doesn't cover it.", "Where the asymmetry is near 1, Vzz's sign and axis say little."]}, "run_times": {"this_property": ["Our DFT code, r²SCAN single point with electric field gradients (16 atoms, 840 k-points, spin-polarised): 82 s on 16 vCPUs (Intel Xeon).", "Our DFT code, r²SCAN single point with electric field gradients on a coarser k-mesh as a check (16 atoms, 420 k-points, spin-polarised): 82 s on 16 vCPUs (Intel Xeon).", "Our DFT code, r²SCAN single point (16 atoms, 420 k-points, spin-polarised): 1.7 min on 16 vCPUs (AMD EPYC).", "Together these used 71 vCPU-minutes."]}}